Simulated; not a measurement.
{"formula": "Ca2LaY", "space_group": "P4mm", "property": "orbital make-up of the electronic states", "method": {"name": "r²SCAN, with Löwdin's projections of the states", "program": "our DFT code", "known_error": "In our tests on 61 crystals, our DFT code and VASP agreed within 0.05 eV on a centre and 1 point on a share nine times in ten, but another choice of orbitals often changes a share by 10 to 60% of itself, and typically moves a centre by 0.1 eV, or by 0.3 for an early metal's d and 0.7 for a metal's p."}, "notes": ["Our DFT code projects the states on free atoms' orbitals, made orthogonal by Löwdin's method, and our own script averages over energy, so counts and shares are approximate.", "A shell's centre is the mean energy of the middle 80% of its filled states, over all its element's atoms, and its marks are the means around their 10% and 90% points. Its count includes its share of the bonds, so a formally empty shell has one too.", "Energies are from the Fermi level, and states are counted down to −12 eV, or −17 for La 5d and Y 4d. A shell may have gaps between its marks, so its centre is a mean and needn't be a level. Weight in a distant band can pull a mark far out, and the centre too.", "Densities of states are of both spins, and are converged to about 5%, except beside narrow peaks and in dips. Those at the Fermi level are averaged over about 0.1 eV, so beside a steep edge they take in its tail.", "The rest of the states lies in shells that aren't named, such as most elements' outer s, or in no orbital, as between the atoms. Most metals' empty p shells aren't projected on, so their neighbours' counts and shares take in part of that weight.", "The empty d shell of Ca is projected on for the shares, and not for the counts.", "The d shells of Ca, La and Y are wide enough to take in part of the neighbours' states, so their weight in the filled states and at the Fermi level can be too high.", "The f shell of La is empty in the free atom, so its count is mixed in from other states, and its weight in the filled states and at the Fermi level depends much on the projection.", "The remaining notes are on the crystal's structure and ground state.", "r²SCAN can give a metal moments that are too large, or that the real one lacks, and can choose the wrong order."], "values": {"filled_shells": {"La 5d": {"electrons_per_atom": 2.6, "centre_eV": -0.82, "lower_mark_eV": -1.7, "upper_mark_eV": -0.2}, "La 4f": {"electrons_per_atom": 0.1, "centre_eV": -0.56, "lower_mark_eV": -1.2, "upper_mark_eV": -0.1}, "Y 4d": {"electrons_per_atom": 2.0, "centre_eV": -0.77, "lower_mark_eV": -1.6, "upper_mark_eV": -0.2}}, "states_at_the_fermi_level_per_eV_per_atom": 0.64, "mean_states_per_eV_per_atom_in_ranges_from_the_fermi_level": {"−1.5 to 0 eV": 1.11, "−0.3 to 0 eV": 1.01, "0 to 0.3 eV": 0.83, "0 to 1.5 eV": 1.56}, "shares_at_the_fermi_level_percent": {"La 5d": 34, "Ca 3d": 26, "Y 4d": 19, "La 4f": 2, "the rest": 19}, "states_at_the_fermi_level_per_eV_per_atom_of_its_element": {"Ca 3d": 0.34, "La 5d": 0.87, "La 4f": 0.057, "Y 4d": 0.49}}, "structure": {"cell": {"a": 3.765, "c": 11.112}, "sites": [["Ca", "1a", 0, 0, 0], ["Ca", "1b", 0.5, 0.5, 0.27], ["La", "1a", 0, 0, 0.5296], ["Y", "1b", 0.5, 0.5, 0.752]], "relaxed_in": "r²SCAN", "starting_structure": "a calculated one from the Alexandria database"}, "ground_state": {"method": "r²SCAN", "program": "our DFT code", "energy_above_hull_meV_per_atom": 47, "magnetic_order": "ferromagnetic"}, "notes_on_the_results": {"notes": ["Within 1.5 eV of the Fermi level the density of states, per eV and atom and averaged over about 0.1 eV, is highest (2.15) at the upper end of that range. Within 1.5 eV of the Fermi level it is lowest (0.64) at the Fermi level."]}, "run_times": {"this_property": ["Our DFT code, r²SCAN single point with density of states, 4 runs (4 atoms, 400 k-points, 1,734-point k-mesh for the density of states, spin-polarised): 44 to 68 s each on 16 vCPUs (AMD EPYC), summing to 3.6 min.", "Of these, the runs added for the analysis of the shells (methods run: r²SCAN) used 29 vCPU-minutes.", "Of these, the runs added for the analysis of the Fermi level (methods run: r²SCAN) used 30 vCPU-minutes.", "A calculation may also rest on runs that weren't added for it."]}}